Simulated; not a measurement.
{"formula": "Ba(H2PO4)2", "space_group": "Pccn", "property": "elastic stiffness", "method": {"name": "r²SCAN, from the stresses under strains of about 1% with the atoms relaxed, at 0 K", "program": "dft", "known_error": "In our tests of r²SCAN on semiconductors and insulators without moments, the bulk modulus was typically 6% from the measured one (167 crystals), and the shear modulus 4%, mostly too high (57)."}, "notes": ["The constants are the independent ones, in Voigt's notation, with x along a and y in the plane of a and b.", "The first three moduli are a polycrystal's, as Hill's means of Reuss's and Voigt's bounds, and they give the sound speeds and the Debye temperature. The hydrostatic bulk modulus is a single crystal's, in the limit of zero pressure. The minimum conductivity is Cahill's estimate of what vibrations alone would carry in the same solid fully disordered, at high temperature, and isn't the crystal's.", "An elastically stable crystal can still have unstable vibrations.", "The remaining notes are on the crystal's structure and ground state.", "The gap in r²SCAN is typically 20 to 30% too narrow, by our tests."], "caution": "The crystal's structure or ground state is in some doubt; see the notes after the results.", "structure": {"cell": {"a": 7.801, "b": 10.312, "c": 8.559}, "sites": [["Ba", "4c", 0.25, 0.25, 0.0981], ["H", "8e", 0.0861, 0.5817, 0.2013], ["H", "8e", 0.1798, 0.6149, 0.9506], ["P", "8e", 0.0722, 0.5748, 0.7097], ["O", "8e", 0.0312, 0.0722, 0.2504], ["O", "8e", 0.0805, 0.1409, 0.8608], ["O", "8e", 0.0961, 0.6471, 0.8719], ["O", "8e", 0.237, 0.5687, 0.6174]], "relaxed_in": "r²SCAN", "starting_structure": "a measured one from the Crystallography Open Database"}, "values": {"bulk_modulus_GPa": 38.8, "shear_modulus_GPa": 17.9, "young_modulus_GPa": 46.5, "poisson_ratio": 0.3, "elastically_stable": true, "elastic_constants_GPa": {"C11": 95.0, "C12": 30.8, "C13": 46.6, "C22": 43.8, "C23": 14.1, "C33": 72.8, "C44": 11.7, "C55": 21.6, "C66": 21.0}, "density_g_per_cm3": 3.2, "hydrostatic_bulk_modulus_GPa": 33.7, "bulk_modulus_bounds_GPa": [33.7, 43.8], "shear_modulus_bounds_GPa": [16.9, 18.9], "universal_anisotropy_index": 0.88, "bulk_over_shear_modulus": 2.17, "young_moduli_along_x_y_z_GPa": [53.6, 33.8, 49.9], "linear_compressibilities_along_x_y_z_per_TPa": [-1.26, 20.3, 10.6], "longitudinal_sound_speed_km_per_s": 4.43, "transverse_sound_speed_km_per_s": 2.37, "mean_sound_speed_km_per_s": 2.64, "debye_temperature_K": 349, "minimum_lattice_thermal_conductivity_W_per_m_K": 1.0}, "measured": ["Measured: density 3.21 g/cm³ (orthorhombic, single crystal)."], "ground_state": {"method": "r²SCAN", "program": "dft", "energy_above_hull_meV_per_atom": 0, "magnetic_order": "none"}, "notes_on_the_results": {"notes": ["The remaining notes are on the crystal's structure and ground state.", "Learned potentials relaxed some other structures of this formula and put them higher, and DFT didn't calculate them, so one may still be lower."]}, "run_times": {"this_property": ["r²SCAN relaxation in a fixed cell for the elastic constants, 7 runs (60 atoms, 36 k-points): from 28 s (4 steps) to 64 s (8 steps) on 16 vCPUs (AMD EPYC), summing to 6.0 min."]}}